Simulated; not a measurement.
{"formula": "CdSc2Se4", "space_group": "Fd-3m", "property": "self-trapping of a carrier as a small polaron", "of": {"carrier": "hole"}, "method": {"name": "r²SCAN+rVV10 supercell at one k-point, searched from several distortions in PBEsol, with the carrier's self-interaction avoided by taking its energy from an orbital of the distorted, neutral cell and its forces from a run with a twentieth of it", "program": "VASP 6.6.1, with our DFT code for the permittivities", "known_error": "In 34 cases in oxides and halides, of which only three were free holes, it agreed with measurement on whether a carrier traps itself."}, "notes": ["A starting distortion around a single atom was calculated for Se, and for no other element."], "caution": "The crystal's structure or ground state is in some doubt; see the notes after the results.", "structure": {"origin_choice": 2, "cell": {"a": 11.229}, "sites": [["Cd", "8a", 0.125, 0.125, 0.125], ["Sc", "16d", 0.5, 0.5, 0.5], ["Se", "32e", 0.2596, 0.2596, 0.2596]], "relaxed_in": "r²SCAN+rVV10", "starting_structure": "a calculated one from the Materials Project"}, "values": {"trapping_energy_eV": 0.0}, "ground_state": {"method": "r²SCAN+rVV10", "program": "our DFT code", "energy_above_hull_meV_per_atom": 0, "magnetic_order": "none"}, "notes_on_the_results": {"notes": ["The supercell has 56 atoms, and its images lie 11.2 Å apart. In that cell, at one mean-value k-point, away from Γ, VASP relaxed three starting distortions with PBEsol, in which none bound the hole, and then the likeliest of them with r²SCAN+rVV10. In r²SCAN+rVV10, at that k-point, the undistorted cell's highest filled orbital is 88% on Se and 7% on Sc, counting only what lies within spheres about the atoms.", "No self-trapped hole was found. From the likeliest starting structure it spread too far to count as localised in both functionals, even when the forces that it exerts on the atoms were artificially increased. So the trapping energy is given as 0. A large polaron, wider than the cell, isn't ruled out.", "The remaining notes are on the crystal's structure and ground state.", "At its size, the gap in r²SCAN+rVV10 is typically 20 to 40% too narrow, by our tests, and can be under half the real one."]}, "run_times": {"this_property": ["Our DFT code, r²SCAN single point, 2 runs (14 atoms): 6 s (3×3×3 k-mesh) and 10 s (5×5×5 k-mesh) on 4 vCPUs (AMD EPYC).", "Our DFT code, r²SCAN single point with band energies, 2 runs (14 atoms, 4×4×4 k-mesh): 10 s (bands at 2 k-points) and 20 s (bands at 32 k-points) on 4 vCPUs (AMD EPYC).", "Our DFT code, r²SCAN DFPT Γ-point phonons, permittivity and Born charges with their ground state (14 atoms, 4×4×4 k-mesh, 6×6×6 k-mesh for the density and further k-points of its own for the field's response): 2.4 min on 4 vCPUs (Intel Xeon 6975P-C).", "pydefect, finite-size charge corrections: 2 s on 4 vCPUs (Intel Xeon)."]}}